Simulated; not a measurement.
{"formula": "Ti5CuGa3", "space_group": "P6_3/mcm", "property": "plasma frequency and Fermi velocity", "method": {"name": "r²SCAN", "program": "The DFT code and BoltzTraP2 26.3.1", "known_error": "In our tests on 28 metals, its plasma frequencies missed the measured ones by 13% in the median and were mostly too high, most of all in the magnets Fe and FeSn, at 1.7 and 2.6 times the measured."}, "notes": ["BoltzTraP2 interpolated the bands from 1098 irreducible k-points. The sums over the Fermi surface are at 300 K, without spin–orbit coupling. The plasma frequency is Drude's, unscreened. All electrons are taken to have one mean free path λ, which isn't calculated. Correlations that make electrons heavier are left out.", "These are the figures of the magnetic order that is given, and can change much with that order.", "The remaining notes are on the crystal's structure and ground state.", "r²SCAN can give a metal moments that are too large, or that the real one lacks, and can choose the wrong order."], "caution": "The crystal's structure or ground state is in some doubt; see the notes after the results.", "structure": {"cell": {"a": 7.779, "c": 5.35}, "sites": [["Ti", "4d", "1/3", "2/3", 0], ["Ti", "6g", 0.2977, 0, 0.25], ["Cu", "2b", 0, 0, 0], ["Ga", "6g", 0.636, 0, 0.25]], "relaxed_in": "r²SCAN", "starting_structure": "a calculated one from the Alexandria database"}, "values": {"plasma_frequency_eV": 2.18, "rms_fermi_velocity_1e5_m_per_s": 2.01, "resistivity_times_mean_free_path_1e-16_ohm_m2": 22.8, "lowest_plasma_frequency_eV": 1.51, "highest_plasma_frequency_eV": 3.12, "resistivity_times_mean_free_path_along_best_axis_1e-16_ohm_m2": 12.1, "resistivity_times_mean_free_path_along_worst_axis_1e-16_ohm_m2": 40.8}, "ground_state": {"method": "r²SCAN", "program": "dft", "energy_above_hull_meV_per_atom": 43, "magnetic_order": "antiferromagnetic", "kind_of_order_is_decided_in_this_method": false}, "notes_on_the_results": {"notes": ["The plasma frequency is 1.51 eV in the ab plane and 3.12 along c, with a root mean square of 2.18. On their own k-mesh, these sums have 0.70 states per eV and atom at the Fermi level.", "The resistivity times λ is 40.8 × 10⁻¹⁶ Ω m² in the ab plane and 12.1 along c, with a harmonic mean of 22.8.", "The remaining notes are on the crystal's structure and ground state.", "The magnetic order is undecided, since the lowest states are too close to rank with confidence."]}, "run_times": {"this_property": ["r²SCAN single point with band energies, 11 runs (18 atoms, 441 k-points, spin-polarised): from 42 s (bands at 84 k-points) to 4.2 min (bands at 366 k-points) on 16 vCPUs, summing to 26 min.", "BoltzTraP2, band interpolation and Boltzmann transport, 5 runs (18 atoms, 20 bands): from 4 s (84 irreducible k-points) to 21 s (1,098 irreducible k-points) on 4 vCPUs (Intel Xeon), summing to 42 s.", "Together these used 6.9 vCPU-hours."]}}